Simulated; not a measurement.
{"formula": "Y2Ru3Ir", "space_group": "P6_3/mmc", "property": "surface energy and work function", "of": {"face": "(0 0 0 1)", "termination": "half a plane of Ir, with Y at 0.63 Å beneath it as cut"}, "method": {"name": "r²SCAN on a slab", "program": "dft", "known_error": "In our r²SCAN tests, work functions were 0.2 eV too low on average and up to 0.7 (37 faces of 16 crystals), and five elements' mean surface energies within 21% of measurement; compounds' are untested."}, "notes": ["The surface stress is rough: in our test on one face of a metal, it went from 0.8 to 1.9 N/m with the mesh and the thickness.", "The cut leaves half of one plane on each side, and a face that ends in a whole plane can have very different values.", "The cut breaks 25.5 Y–Ru (3.23 Å), 12.7 Ru–Ir (2.73 Å), 12.7 Y–Ir (3.08 Å) and 12.7 Y–Y (3.26 Å) bonds per nm², for the two new faces together.", "The slab is bare and stoichiometric. A learned potential (PET-OMat) chose its cut and starting positions, from which r²SCAN relaxed it. A reconstruction may have been missed, and no other thickness was tried.", "The values leave out spin–orbit coupling."], "caution": "The crystal's structure or ground state is in some doubt; see the notes after the results.", "structure": {"cell": {"a": 5.216, "c": 8.989}, "sites": [["Y", "4f", "1/3", "2/3", 0.0697], ["Ru", "6h", 0.829, 0.658, 0.25], ["Ir", "2a", 0, 0, 0]], "relaxed_in": "r²SCAN", "starting_structure": "a guess, made by putting other elements into another crystal's structure, and relaxing or resizing it with learned potentials", "slab": {"atoms": 48, "thickness_A": 18.0, "surface_cell": {"a": 5.22, "b": 9.04, "gamma": 90.0}}}, "values": {"surface_energy_J_per_m2": 2.07, "work_function_eV": 2.77, "tensile_surface_stress_averaged_over_directions_N_per_m": 2.8, "outer_atoms_move_out_from_slab_middle_A": {"Ir": -0.24}}, "ground_state": {"method": "r²SCAN", "program": "dft", "energy_above_hull_meV_per_atom": 0, "magnetic_order": "none"}, "notes_on_the_results": {"notes": ["Another cut of this face gives 2.06 J/m², as the mean of its two sides.", "The remaining notes are on the crystal's structure and ground state.", "Learned potentials relaxed some other structures of this formula and put them higher, and DFT didn't calculate them, so one may still be lower."]}, "run_times": {"this_property": ["The learned potential PET-OMat, first guess at the structure, which DFT may not use (12 atoms): 10 s on 4 vCPUs (AMD EPYC).", "The learned potential PET-OMat, screening and relaxations of candidate slabs, 3 runs (at most 112 atoms): from 44 s (1 face) to 3.0 min (12 faces) on 16 vCPUs (AMD EPYC), summing to 5.1 min.", "r²SCAN relaxation in a fixed cell, 5 runs (cell with vacuum): from 26 s (24 atoms, 49 k-points, 6 steps) to 3.3 min (72 atoms, 16 k-points, 6 steps) on 16 vCPUs (Intel Xeon), summing to 8.3 min.", "r²SCAN single point, 10 runs: from 13 s (12 atoms, 968 k-points) to 5.6 min (72 atoms, 36 k-points, cell with vacuum) on 16 vCPUs (Intel Xeon), summing to 17 min.", "Together these used 8.2 vCPU-hours.", "These runs were for 5 cuts of its faces together."]}}